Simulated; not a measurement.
{"series": "Ni adatoms on Co(0001), with a pseudomorphic cap beneath them", "what_changes": "the cap", "about": "These values are gathered from the members' own records, and the series may have further members that aren't given here. A pair of members is compared in the methods that have both. The methods disagree on it if two put it in opposite orders, each by more than any stated margin, and it's otherwise too close to tell if one is within that margin. Signs are counted likewise. A percentage is null where the mean size is within the margin. Agreement between methods doesn't show that they're right.", "quantities": [{"quantity": "barrier for hopping, in the easiest direction, in eV", "methods_and_checks": [{"for": ["none"], "about": "Plane-wave PAW in the DFT code. Sites and paths were searched on a learned potential that was corrected to each member's first method, and were converged in every semilocal one, while any hybrid's values are single points. A barrier for hopping is the highest saddle on the lowest route that was found from the adatom's lowest site to a copy of it, less that site's energy. On flat faces, mostly of metals, r²SCAN+rVV10's barriers have a median error of 26% against 87 measurements, which misses our mark of 20%."}, {"for": ["1 Ni layer", "2 Ni layers"], "about": "Plane-wave PAW in the DFT code. Sites and paths were searched on a learned potential that was corrected to each member's first method, and were converged in every semilocal one, while any hybrid's values are single points. A barrier for hopping is the highest saddle on the lowest route that was found from the adatom's lowest site to a copy of it, less that site's energy. On flat faces, mostly of metals, r²SCAN+rVV10's barriers have a median error of 26% against 87 measurements, which misses our mark of 20%. No strained, capped, alloyed or partly covered metal was among them."}], "members": [{"member": "none", "RPBE": 0.142, "r²SCAN+rVV10": 0.048}, {"member": "1 Ni layer", "RPBE": 0.092, "r²SCAN+rVV10": 0.074}, {"member": "2 Ni layers", "RPBE": 0.082, "r²SCAN+rVV10": 0.116}], "agreement": {"margin": 0.02, "r²SCAN+rVV10 against RPBE": {"on_each_member's_sign": {"agree": 3, "disagree": 0}, "on_each_pair's_order": {"agree": 0, "disagree": 2, "too_close_to_tell": 1}, "mean_difference": -0.026, "mean_absolute_difference_as_percent_of_the_mean_size": 46.2, "mean_absolute_difference_in_changes_between_members_as_percent_of_their_mean_size": 213.3}}}, {"quantity": "adsorption energy, in eV", "methods_and_checks": ["Plane-wave PAW in the DFT code. Sites and paths were searched on a learned potential that was corrected to each member's first method, and were converged in every semilocal one, while any hybrid's values are single points. An adsorption energy is from the clean slab and the free atom, and is negative where the atom binds. Against 26 measured adsorption energies of metal atoms, nearly all on metals, r²SCAN+rVV10's median error is 26% (0.53 eV; always guessing the measured median gives 15%), and it binds too strongly in 21. That misses our mark of 10%."], "members": [{"member": "none", "RPBE": -3.274, "r²SCAN+rVV10": -3.783}, {"member": "1 Ni layer", "RPBE": -3.023, "r²SCAN+rVV10": -3.445}, {"member": "2 Ni layers", "RPBE": -3.18, "r²SCAN+rVV10": -3.642}], "agreement": {"margin": 0.02, "r²SCAN+rVV10 against RPBE": {"on_each_member's_sign": {"agree": 3, "disagree": 0}, "on_each_pair's_order": {"agree": 3, "disagree": 0}, "mean_difference": -0.464, "mean_absolute_difference_as_percent_of_the_mean_size": 14.7, "mean_absolute_difference_in_changes_between_members_as_percent_of_their_mean_size": 34.7}}}]}